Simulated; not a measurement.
{"formula": "Ba2SnSb2", "space_group": "Cmc2_1", "property": "band gap under pressure", "method": {"name": "r²SCAN+rVV10, from cells of slightly less and more volume with the shape and atoms relaxed, at 0 K", "program": "dft", "known_error": "In our tests of r²SCAN on nine mostly stiff crystals without moments, the gap's dE/d ln V was on average 1.0 eV from the measured one and its dE/dP 7 meV per GPa, though a soft crystal's error per GPa can be many times that."}, "notes": ["The slopes leave out spin–orbit coupling, which can change them."], "caution": "Some of these results are doubtful; see the notes after them.", "values": {"gap_slope_with_pressure_meV_per_GPa": -24.5, "gap_slope_with_log_volume_eV": 0.77, "least_direct_gap_slope_with_log_volume_eV": -0.69, "hydrostatic_bulk_modulus_GPa": 31.4}, "structure": {"cell": {"a": 4.597, "b": 22.332, "c": 7.39}, "sites": [["Ba", "4a", 0, 0.033, 0], ["Ba", "4a", 0, 0.1961, 0.3163], ["Sn", "4a", 0, 0.3924, 0.2031], ["Sb", "4a", 0, 0.1843, 0.7979], ["Sb", "4a", 0, 0.4197, 0.8265]], "relaxed_in": "r²SCAN+rVV10", "starting_structure": "a calculated one from the Alexandria database"}, "ground_state": {"method": "r²SCAN+rVV10", "program": "dft", "energy_above_hull_meV_per_atom": 3, "band_gap_eV": 0.24, "band_gap_with_spin_orbit_eV": 0.19, "magnetic_order": "none"}, "notes_on_the_results": {"notes": ["With 1% less and more volume (steps of 0.01 in ln V), and the shape and atoms relaxed, the pressure changes by +0.32 and −0.31 GPa, which is a bulk modulus of 31.4 GPa. Each 1% of volume changes a by 0.27%, b by 0.29% and c by 0.44%.", "The r²SCAN+rVV10 gap changes by −8 meV when squeezed and by +8 meV when stretched, so dE/d ln V is 0.77 eV and dE/dP is −24.5 meV per GPa.", "The least direct gap changes by +5 meV when squeezed and by −8 meV when stretched, so its dE/d ln V is −0.69 eV and its dE/dP is 21.9 meV per GPa.", "A slope of under 1 eV in the volume is within the method's error, so even its sign is unsure.", "The remaining notes are on the crystal's structure and ground state.", "In r²SCAN+rVV10, a gap as narrow as this crystal's is often half the real one, or less."]}, "run_times": {"this_property": ["r²SCAN+rVV10 relaxation in a fixed cell, 6 runs (10 atoms, 135 k-points): from 14 s (1 step) to 45 s (5 steps) on 16 vCPUs (AMD EPYC), summing to 3.2 min.", "r²SCAN+rVV10 single point with band energies, 3 runs (10 atoms, 60 k-points, bands at 67 k-points): 17 to 21 s each on 16 vCPUs (AMD EPYC), summing to 57 s.", "Together these used 66 vCPU-minutes."]}}